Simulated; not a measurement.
{"formula": "BaCaMg", "space_group": "I4mm", "property": "plasma frequency and Fermi velocity", "method": {"name": "r²SCAN", "program": "The DFT code and BoltzTraP2 26.3.1", "known_error": "In our tests on 28 metals, its plasma frequencies missed the measured ones by 13% in the median and were mostly too high, most of all in the magnets Fe and FeSn, at 1.7 and 2.6 times the measured."}, "notes": ["BoltzTraP2 interpolated the bands from 161 irreducible k-points. The sums over the Fermi surface are at 300 K, without spin–orbit coupling. The plasma frequency is Drude's, unscreened. All electrons are taken to have one mean free path λ, which isn't calculated. Correlations that make electrons heavier are left out.", "These are the figures of the magnetic order that is given, and can change much with that order."], "caution": "The crystal's structure or ground state is in some doubt; see the notes after the results.", "structure": {"cell": {"a": 4.201, "c": 14.439}, "sites": [["Ba", "2a", 0, 0, 0], ["Ca", "2a", 0, 0, 0.281], ["Mg", "2a", 0, 0, 0.6615]], "relaxed_in": "r²SCAN", "starting_structure": "a calculated one from the Alexandria database"}, "values": {"plasma_frequency_eV": 2.98, "rms_fermi_velocity_1e5_m_per_s": 4.2, "resistivity_times_mean_free_path_1e-16_ohm_m2": 26.0, "lowest_plasma_frequency_eV": 2.63, "highest_plasma_frequency_eV": 3.14, "resistivity_times_mean_free_path_along_best_axis_1e-16_ohm_m2": 23.1, "resistivity_times_mean_free_path_along_worst_axis_1e-16_ohm_m2": 34.8}, "ground_state": {"method": "r²SCAN", "program": "dft", "energy_above_hull_meV_per_atom": 40, "magnetic_order": "ferromagnetic", "kind_of_order_is_decided_in_this_method": false}, "notes_on_the_results": {"notes": ["The plasma frequency is 3.14 eV in the ab plane and 2.63 along c, with a root mean square of 2.98.", "The resistivity times λ is 23.1 × 10⁻¹⁶ Ω m² in the ab plane and 34.8 along c, with a harmonic mean of 26.0.", "The mean plasma frequency is 2.10 eV for the majority spin and 2.11 eV for the minority spin, which add in squares. In these sums the two spins have 0.32 and 0.50 states per eV and atom, with root-mean-square velocities of 4.75 and 3.81 × 10⁵ m/s. With one relaxation time, the current's spin polarisation is 1%, in favour of the minority spin.", "The remaining notes are on the crystal's structure and ground state.", "The magnetic order is undecided, since the lowest states are too close to rank with confidence. DFT often gives a metal weak moments that the real one lacks, so this one's may not be real."]}, "run_times": {"this_property": ["r²SCAN single point with band energies (3 atoms, 1,728 k-points, bands at 65 k-points, spin-polarised): 96 s on 4 vCPUs (AMD EPYC).", "r²SCAN single point with band energies, 2 runs (3 atoms, 1,728 k-points, spin-polarised): 22 s (bands at 161 k-points) and 32 s (bands at 320 k-points) on 16 vCPUs (AMD EPYC).", "BoltzTraP2, band interpolation and Boltzmann transport, 2 runs (3 atoms, 7 bands): 6 s (65 irreducible k-points) and 7 s (161 irreducible k-points) on 4 vCPUs (Intel Xeon).", "Together these used 22 vCPU-minutes."]}}